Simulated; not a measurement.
{"formula": "CoSeI", "space_group": "Pmmn", "property": "Bader charges", "method": {"name": "r²SCAN+rVV10, with Bader's analysis of the density", "program": "our DFT code", "known_error": "In our tests on over 100 crystals, our DFT code's and VASP's mean charges of an element differed by 0.01 e in the median, and by about 0.3 e at most, in perchlorates, where our DFT code's match a calculation with all the electrons."}, "notes": ["A Bader charge is not an oxidation state: in a salt it's usually smaller, and in an alloy it also counts how the atoms share the space.", "Our own script averages the atoms' charges, and gives any maximum of the density on a bond between two like atoms of a non-metal or metalloid to those atoms.", "Electrons between the atoms, as in an electride, count as an atom's unless the density has a maximum there.", "The values leave out spin–orbit coupling.", "The remaining notes are on the crystal's structure and ground state.", "Without a U, r²SCAN+rVV10 can turn an insulating oxide or halide with moments into a metal."], "caution": "The crystal's structure or ground state is in some doubt; see the notes after the results.", "structure": {"origin_choice": 2, "cell": {"a": 3.63, "b": 4.676, "c": 8.461}, "sites": [["Co", "2a", 0.25, 0.25, 0.1229], ["Se", "2b", 0.25, 0.75, 0.0584], ["I", "2b", 0.25, 0.75, 0.6623]], "relaxed_in": "r²SCAN+rVV10", "starting_structure": "a calculated one, made by putting other elements into a structure from the Materials Project or the Crystallography Open Database and relaxing it with the learned potential PET-OMat"}, "values": {"mean_charges_e": {"Co": 0.57, "Se": -0.33, "I": -0.24}, "mean_basin_volumes_Å3": {"Co": 10.8, "Se": 21.8, "I": 39.2}}, "ground_state": {"method": "r²SCAN+rVV10", "program": "our DFT code", "energy_above_hull_meV_per_atom": 70, "magnetic_order": "ferromagnetic", "kind_of_order_is_decided_in_this_method": false}, "notes_on_the_results": {"notes": ["The remaining notes are on the crystal's structure and ground state.", "The magnetic order is undecided, since the lowest states are too close to rank with confidence. DFT often gives a metal weak moments that the real one lacks, so this one's may not be real."]}, "run_times": {"this_property": ["Our DFT code, r²SCAN+rVV10 single point with Bader charges (6 atoms, 640 k-points, spin-polarised): 61 s on 16 vCPUs (Intel Xeon)."]}}